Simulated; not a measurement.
{"formula": "BaPdGa", "space_group": "C2/m", "property": "relaxed structure and formation energy", "method": {"name": "r²SCAN", "program": "dft", "known_error": "On alloys and other crystals with few anions or none in our tests, it missed measured formation enthalpies by 0.05 eV per atom and volumes by 1.5% on average. Its competing phases and elements may have used any of our builds. Put on one zero, their energies agreed within 0.13 meV per atom in nine of ten, but about one magnetic run in fifty ended in another state."}, "notes": ["A learned potential took the relaxation's first steps, and DFT finished it. No distortion of lower symmetry was looked for, except any that an order of spins or orbitals brings, so the crystal may be unstable against one.", "The hull is built from a list of measured and predicted phases of these elements, in the same method. Most of those were relaxed by a learned potential and then loosely by DFT, which in a few left the potential's cell as it was.", "In our tests the cohesive energies of 22 transition metals missed by 0.4 eV per atom on average, and a compound carries its elements' errors in proportion.", "The states at the Fermi level are averaged over about 0.1 eV.", "The formation energy is relative to bcc Ba, fcc Pd (ferromagnetic in r²SCAN, unlike the real metal; the moments lower that metal by about 10 meV per Pd atom) and α-Ga."], "structure": {"cell": {"a": 12.681, "b": 4.446, "c": 6.014, "beta": 102.02}, "sites": [["Ba", "4i", 0.1076, 0, 0.3067], ["Pd", "4i", 0.2058, 0, 0.8668], ["Ga", "4i", 0.3833, 0, 0.176]], "relaxed_in": "r²SCAN", "before_relaxation": {"source": "a calculated one from the Open Quantum Materials Database", "space_group": "C2/m", "cell": {"a": 12.653, "b": 4.533, "c": 6.061, "beta": 102.24}, "sites": [["Ba", "4i", 0.1077, 0, 0.3068], ["Pd", "4i", 0.2051, 0, 0.8648], ["Ga", "4i", 0.3835, 0, 0.1796]]}}, "values": {"formation_energy_eV_per_atom": -0.677, "energy_above_hull_meV_per_atom": 28, "cohesive_energy_eV_per_atom": 3.67, "band_gap_eV": 0.0, "states_at_fermi_level_per_eV_per_atom": 0.52, "unenhanced_sommerfeld_coefficient_mJ_per_K2_per_mol_of_atoms": 1.23, "density_g_per_cm3": 6.28, "volume_Å3_per_atom": 27.63, "magnetic_order": "none", "dimensions_of_bonding": 3, "is_polar": false, "nearest_neighbours_Å": {"Pd–Ga": 2.48, "Ba–Pd": 3.15}, "neighbours": {"Ba": "5 Pd at 3.15 to 3.89 Å, 7 Ga at 3.57 to 3.81 Å and 1 Ba at 3.94 Å", "Pd": "3 Ga (2 at 2.48 and 1 at 2.60 Å), 2 Pd at 2.83 Å and 4 Ba (1 at 3.15, 1 at 3.34 and 2 at 3.56 Å)", "Ga": "3 Pd (2 at 2.48 and 1 at 2.60 Å) and 7 Ba at 3.57 to 3.81 Å"}, "shortest_distances_of_other_pairs_Å": {"Ga–Ga": 3.98}, "lowest_mixture_of_other_formulas": [{"formula": "Ba3Pd3Ga2", "space_group": "Pnma", "share_of_atoms": 0.667, "formation_energy_eV_per_atom": -0.67, "structure_is_from": "Alexandria"}, {"formula": "BaPd2Ga2", "space_group": "P2_1/c", "share_of_atoms": 0.208, "formation_energy_eV_per_atom": -0.739, "structure_is_by_analogy": true}, {"formula": "BaGa2", "space_group": "P6/mmm", "share_of_atoms": 0.125, "formation_energy_eV_per_atom": -0.577, "structure_is_from": "the Materials Project"}], "energy_above_that_mixture_meV_per_atom": -4}, "notes_on_the_results": {"notes": ["The crystal lies 28 meV per atom above another structure of this formula, one from Alexandria in space group P2_13. That structure has a formation energy of −0.705 eV per atom and 27.2 Å³ per atom, and is listed with 12 atoms in its primitive cell. On its own mesh of k-points, that structure's gap is zero in r²SCAN.", "No lower state came from starting with parallel spins."]}, "run_times": {"relaxation_and_ground_state": ["The learned potential PET-MAD, first guess at the structure, which DFT may not use (6 atoms): 9 s on 4 vCPUs (Intel Xeon).", "r²SCAN single point, 5 runs (6 atoms): from 14 s (192 k-points, light settings) to 46 s (576 k-points) on 4 vCPUs (Intel Xeon), summing to 2.2 min.", "r²SCAN relaxation, 2 runs (6 atoms): 10 s (240 k-points, 6 steps) and 32 s (576 k-points, 7 steps) on 16 vCPUs.", "r²SCAN single point with band energies (6 atoms, 288 k-points, bands at 404 k-points): 15 s on 16 vCPUs (Intel Xeon).", "Together these used 25 vCPU-minutes."]}}